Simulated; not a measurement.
{"subject": "a clean grain boundary", "material": "Sn (β-tin)", "boundary": "(552)[1-10] symmetric tilt boundary", "method": "Plane-wave PAW DFT in our DFT code, at 0 K, without vibrations or spin–orbit coupling. The cell is a periodic bicrystal of 80 atoms, with two equivalent boundaries about 15 Å apart. r²SCAN relaxed its atoms (to 0.01 eV/Å, from a shaken start in place of the program's test for saddles) and its third vector, with the other two held at r²SCAN's bulk lattice. The boundary's energy is the bicrystal's excess over the perfect crystal, on the same k-points in the plane. The work of separation is the energy to part one boundary into two faces in the same repeat, so it has no plastic work and no larger reconstruction. The faces are as the cut leaves them, and may keep part of the boundary. r²SCAN relaxed the faces on a coarser mesh, and their energy is on the bicrystal's. The values in PBEsol and RPBE are single points on r²SCAN's structures, scaled evenly to each method's own bulk volume. The bicrystal's mesh has 48 k-points, a Gaussian smearing of 0.15 eV is extrapolated to none, and the smooth cutoff's middle is 450 eV in r²SCAN, 450 eV in PBEsol and 450 eV in RPBE. The search for lower electronic states was on for these energies.", "search": "Potentials only proposed the structures. 13,330 trials, many with annealing, varied the grains' slide and the boundary's number of atoms, in repeats of up to 2 coincidence cells. Most ran on the learned potential NEP89, and the learned potential PET-MAD ranked the best. The first two searches, which were independent, ended on the same energy. r²SCAN relaxed 4 candidates, and this is the lowest that ended soundly, or the simplest within 0.003 J/m² plus 0.7% of it. The cut is the weakest that the potential found among 62 flat and wavy ones, with the two weakest compared in r²SCAN.", "lab_check": "This sort missed its lab check, of clean boundaries in metals. The median of three of our higher-energy boundaries stood for a polycrystal. The energies were measured hot, and ours are at 0 K. Works of separation are unchecked.", "our_tests": "These are of samples from all our crystals. Of 62 boundaries searched again, about three times as long and from other seeds, 4 fell by 3 to 5% in energy and no other by over 1%. In 30, grains 1.7 times as thick changed the energy by 1.3% on average (at most 6.5%), and the excess volume by 0.03 Å (10% of its mean). Relaxing 13 again, with no symmetry and the program's own tolerances and test for saddles, left 12 within 0.5%, while one grain of the other transformed. On six, VASP's r²SCAN was within 3% of our DFT code's in the work of separation, and in the energy within 4%, or 0.003 J/m² for a twin of 0.02.", "doubts": ["In our r²SCAN single points α-tin lies about 0.12 eV an atom below β-tin, and the simple hexagonal form only 0.006 above, so open or wide cores may be favoured.", "Some of these results are doubtful; see the notes after them."], "geometry": {"relation": "The upper grain is the lower one turned by 180° about the boundary's normal.", "disorientation_deg": 55, "lower_grain's_directions": {"x": "[1-10]", "y": "[11-5]"}, "r²SCAN_lattice_constants_A": [5.883, 5.883, 3.189], "in_series": ["symmetric tilt about [1-10], at 125° (the tilt angle, which is 0° on (001))"]}, "boundary_energy_J_m2": {"r²SCAN": 0.277, "PBEsol": 0.311, "RPBE": 0.199}, "work_of_separation_J_m2": {"r²SCAN": 0.82, "PBEsol": 1.0, "RPBE": 0.5}, "r²SCAN_plain_faces": {"about": "r²SCAN relaxed the perfect crystal's slab, 14 Å thick or more and in its smallest repeat, at the flat cut on this plane that the potential found weakest. Where the grains' planes differ, it's the mean of their two slabs. The work to those faces is the work of that cleaving less the boundary's energy. ", "work_of_cleaving_the_perfect_crystal_J_m2": 1.09}, "r²SCAN_form": {"about": "A bond joins atoms within 4.12 Å. An atom is disturbed if its nearest shells, of twelve or more atoms, lie, as a root mean square, over a tenth of the shortest bond from their places in either grain. A hole's radius is the distance from its middle to the nearest nucleus. Counts are for one boundary.", "excess_volume_A3_per_A2": 0.26, "repeat_in_coincidence_cells": 1, "repeat's_area_A2": 74.8, "the_boundary's_plane_is": "no mirror or glide plane", "disturbed_atoms_per_nm2": 32.1, "net_bonds_missing_per_nm2": 6.7, "bonds_cut_in_separation_per_nm2": 24.1, "shortest_distances_A": {"bicrystal": {"Sn–Sn": 2.93}, "bulk": {"Sn–Sn": 3.05}}, "roomiest_hole's_radius_A": {"bicrystal": 2.91, "bulk": 2.27}}, "r²SCAN_sites": {"about": "The 12 most disturbed of the boundary's unlike sites, and then the bulk's.", "columns": ["element", "height_over_the_boundary_A", "in_each_repeat", "bonds", "shortest_bond_A", "mean_bond_A", "voronoi_volume_A3", "bader_charge_e"], "rows": [["Sn", 0.79, 1, 10, 2.95, 3.44, 28.4, -0.02], ["Sn", -0.15, 1, 9, 2.97, 3.34, 28.2, -0.05], ["Sn", 0.4, 1, 11, 2.95, 3.47, 28.9, 0.02], ["Sn", -1.57, 1, 10, 3.0, 3.38, 28.2, 0.05], ["Sn", -0.39, 1, 9, 2.97, 3.37, 28.3, -0.02], ["Sn", 0.79, 1, 9, 2.96, 3.46, 30.8, -0.01], ["Sn", 1.1, 1, 9, 3.0, 3.36, 29.4, 0.02], ["Sn", -1.27, 1, 8, 2.93, 3.33, 30.2, -0.01], ["Sn", 2.1, 1, 9, 2.94, 3.37, 29.2, -0.02], ["Sn", -2.34, 1, 10, 2.95, 3.41, 27.8, 0.03], ["Sn", 3.08, 1, 11, 2.96, 3.48, 27.6, 0.02], ["Sn", -2.62, 1, 10, 3.03, 3.4, 29.0, 0.01], ["Sn", "bulk", null, 10, 3.05, 3.37, 27.6, 0.0]]}, "r²SCAN_other_forms": [{"repeat_in_coincidence_cells": 1, "boundary_energy_J_m2": 0.278, "excess_volume_A3_per_A2": 0.24}, {"repeat_in_coincidence_cells": 1, "boundary_energy_J_m2": 0.286, "excess_volume_A3_per_A2": 0.41}], "r²SCAN_structure": {"about": "The relaxed bicrystal, in Cartesian Å. One boundary lies at z = 15.02, and the other at about 0.", "cell": [[8.32, 0.0, 0.0], [0.0, 8.992, 0.0], [0.0, 0.0, 30.033]], "atoms": ["Sn 4.21 5.03 0.40", "Sn 0.40 4.07 0.79", "Sn 2.09 1.65 0.79", "Sn 6.93 8.31 1.10", "Sn 4.62 2.46 2.06", "Sn 2.70 6.94 2.10", "Sn 6.69 5.54 2.53", "Sn 0.36 0.90 3.08", "Sn 4.76 8.62 3.34", "Sn 2.43 4.16 3.41", "Sn 0.47 7.07 4.14", "Sn 6.76 2.89 4.16", "Sn 4.62 5.81 4.88", "Sn 2.68 1.22 4.99", "Sn 6.71 8.86 5.71", "Sn 0.50 4.35 5.78", "Sn 4.70 3.00 6.37", "Sn 2.54 7.42 6.38", "Sn 6.72 6.08 7.11", "Sn 0.52 1.58 7.17", "Sn 4.57 0.20 7.86", "Sn 2.64 4.63 7.91", "Sn 0.49 7.74 8.59", "Sn 6.70 3.17 8.67", "Sn 4.71 6.37 9.36", "Sn 2.53 1.81 9.46", "Sn 0.47 4.97 10.01", "Sn 6.67 0.39 10.09", "Sn 2.63 8.03 10.80", "Sn 4.59 3.53 10.87", "Sn 0.35 2.25 11.62", "Sn 6.71 6.34 11.63", "Sn 2.39 4.98 12.39", "Sn 4.72 0.79 12.44", "Sn 0.30 8.33 12.68", "Sn 6.59 3.79 13.34", "Sn 4.41 6.96 13.44", "Sn 2.48 2.16 13.74", "Sn 6.92 0.99 14.63", "Sn 1.66 6.86 14.87", "Sn 4.11 3.96 15.41", "Sn 7.92 4.92 15.81", "Sn 6.23 7.34 15.81", "Sn 1.39 0.69 16.12", "Sn 3.70 6.53 17.08", "Sn 5.62 2.05 17.11", "Sn 1.63 3.45 17.54", "Sn 7.96 8.09 18.09", "Sn 3.56 0.37 18.36", "Sn 5.89 4.83 18.43", "Sn 7.85 1.93 19.15", "Sn 1.56 6.10 19.17", "Sn 3.70 3.18 19.89", "Sn 5.64 7.78 20.01", "Sn 1.61 0.13 20.72", "Sn 7.82 4.65 20.79", "Sn 3.62 5.99 21.38", "Sn 5.78 1.57 21.40", "Sn 1.60 2.91 22.12", "Sn 7.80 7.41 22.19", "Sn 3.75 8.79 22.87", "Sn 5.68 4.36 22.93", "Sn 7.84 1.25 23.61", "Sn 1.62 5.83 23.68", "Sn 3.61 2.63 24.38", "Sn 5.80 7.18 24.48", "Sn 7.85 4.02 25.03", "Sn 1.65 8.60 25.11", "Sn 5.70 0.96 25.81", "Sn 3.73 5.46 25.89", "Sn 7.97 6.74 26.64", "Sn 1.61 2.66 26.64", "Sn 5.93 4.01 27.41", "Sn 3.60 8.20 27.46", "Sn 8.02 0.67 27.70", "Sn 1.73 5.20 28.36", "Sn 3.91 2.03 28.46", "Sn 5.84 6.83 28.76", "Sn 1.40 8.01 29.64", "Sn 6.66 2.13 29.89"]}, "notes_on_the_results": {"doubts": ["With all its atoms free, the cleaved cell's thin grains or its second boundary changed, and r²SCAN's work of separation was 0.80 J/m². So the half of it around that boundary was held, which can leave the work a few per cent high.", "The grains are distorted even in their middles (an atom's neighbours lie up to 0.18 Å from their places), so the two boundaries interact. ", "Its other forms may differ from it only in their grains' thickness.", "60% of the cell's atoms fit neither grain, so this is a wide layer, perhaps of another phase, whose energy needn't be a sharp boundary's and may depend on the cell."]}, "run_times": ["search for the boundary's low forms, on the learned potential NEP89 (in LAMMPS) and the learned potential PET-MAD, 4 runs: 783 to 1,087 s each on 16 vCPUs (AMD EPYC, Intel Xeon).", "r²SCAN relaxation of the bulk, in our DFT code (2 atoms): 117 s on 16 vCPUs (AMD EPYC).", "r²SCAN relaxation of one form of the boundary, with single points of it and of the perfect crystal, in our DFT code, 3 runs (76 to 80 atoms): 303 to 922 s each on 16 vCPUs (AMD EPYC, Intel Xeon).", "r²SCAN relaxation of one form of the boundary, with single points of it and of the perfect crystal, in our DFT code (154 atoms): 42 s on one H100.", "r²SCAN single points of the bicrystal and the perfect crystal, in our DFT code, 3 runs (76 to 80 atoms): 21 to 25 s each on one H100.", "search for the weakest cut, on the learned potential PET-MAD, 2 runs (80 atoms): 101 to 129 s each on 16 vCPUs (AMD EPYC).", "r²SCAN relaxation and single point of the cleaved cell, in our DFT code, 5 runs (38 to 80 atoms): 23 to 34 s each on one H100.", "PBEsol relaxation of the bulk, in our DFT code (2 atoms): 77 s on 16 vCPUs (AMD EPYC).", "PBEsol single points of the bicrystal and the perfect crystal, in our DFT code (80 atoms): 27 s on one H100.", "PBEsol single point of the cleaved cell, in our DFT code (80 atoms): 16 s on one H100.", "RPBE relaxation of the bulk, in our DFT code (2 atoms): 103 s on 16 vCPUs (AMD EPYC).", "RPBE single points of the bicrystal and the perfect crystal, in our DFT code (80 atoms): 18 s on one H100.", "RPBE single point of the cleaved cell, in our DFT code (80 atoms): 17 s on one H100.", "search for the perfect crystal's weakest flat cut, on the learned potential PET-MAD (38 atoms): 27 s on 8 vCPUs (AMD EPYC)."]}